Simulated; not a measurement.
{"title": "H• breaking the Si–Si back bond of (*Si)₂(*SiH)SiH, on Si(100)-(2×1), with one H on each dimer atom (doped with P)", "sort": "a radical's attack on a back bond", "process": "chemical etching, by neutral molecules or atoms in a vacuum, with no ions, light or solvent", "equation": "(*Si)₂(*SiH)SiH + H(g) → (*Si)(*SiH)SiH₂ + *Si", "notation": "A star marks an atom that is bound to the rest of the solid, a dot a dangling bond, and (g) one molecule or atom in the gas.", "surface": "Si(100)-(2×1), with one H on each dimer atom. P took the place of one Si atom below the surface, two bonds from the reacting atom. The cell is neutral.", "molecules": ["H, hydrogen atom"], "series": [{"series": "A radical breaks one of a surface atom's bonds (the etchant: H; the surface: Si(100)-(2×1), with one H on each dimer atom; the site: 1; the atom's end groups: H; the atom's bonds to the solid: 3; the atom that the radical attacks: the reacting one; the dopant: P; the kind of bond: one to the solid)", "what_changes": "the bond", "here": "to *Si (a back bond)"}, {"series": "A radical breaks one of a surface atom's bonds (the etchant: H; the surface: Si(100)-(2×1), with one H on each dimer atom; the site: 1; the bond: to *Si (a back bond); the atom's end groups: H; the atom's bonds to the solid: 3; the atom that the radical attacks: the reacting one)", "what_changes": "the dopant", "here": "P"}], "method": {"slab": "The slab was cut from the bulk crystal, with 7 atomic layers and an H-capped back. The lowest 2 layers and their H are held. For this record DFT relaxed all but the 32 held atoms of the slab's 80 (Si₅₅PH₂₄), in a periodic cell of 10.87 by 10.87 Å at 90° (1.18 nm²) that is 25 Å high. The cell's sides and the held atoms' places were set beforehand, with our DFT code, another plane-wave PAW code.", "dft": "Plane-wave PAW DFT in VASP 6.6.1, with a cutoff of 500 eV, a 2×2 mesh of k-points shifted from Γ by 0.5 and 0.5 of a step, Gaussian smearing of 0.01 eV and a dipole correction. Each gas is one molecule in a box, at the same cutoff. The PAW datasets are VASP's H_GW, P_h and Si, whose projectors are applied in real space on slabs. Structures were converged on r²SCAN+rVV10's own forces, to 0.03 eV/Å unless a doubt says otherwise, by our optimiser, in which a learned potential only chooses the next point. Each energy is then a single point from a fresh start, with its total moment held at a whole number. Where a closed shell on a slab had orbitals that polarise easily, or a narrow gap, a start with opposed moments was tried too, and a triplet if that won, if the gap was narrow or, in r²SCAN+rVV10, if one atom had filled and empty levels close together. A molecule with a small gap was tried at other total moments. Other methods began from r²SCAN+rVV10's moments, and on a slab kept an open shell's total. The lowest state is given, and that search can miss a lower one. The values in HSE06-D3(BJ), rev-vdW-DF2 and RPBE are such single points on r²SCAN+rVV10's structures, and not those methods' own minima or saddles. RPBE has no dispersion term, so can put a state that dispersion binds, as it does a large adsorbed molecule, far too high. Short launches in RPBE start each run, seed its spins, and print the charges of r²SCAN+rVV10's orbitals, which they then hold still. Their energies and forces, of which VASP can warn, aren't used. HSE06's exact exchange is on VASP's coarser grid (PRECFOCK = Fast), which by an estimate puts about 1% of such cases off by 0.02 to 0.05 eV, or over 10% of a small value.", "search": "Paths were searched with the potential PET-MAD (PET-MAD-S 1.6, learned from r²SCAN without spin), with D3(BJ) added. From 2 choices of reacting atoms it relaxed 80 poses with the bonds half made, tried to climb from 4 of them to saddles, and drove the bonds from 26 other starts, and found 1 path. One of the lowest paths was then tried in DFT. A lower path, or another reaction altogether, may exist. Any barrier between the gas and the path's start wasn't searched for in DFT. Beside those counts, a second search from 24 new starts, with another learned potential, offered DFT no further path. Paths that begin after some other reaction were refused. The lowest product was also sought by a second search, from new starts.", "zero_point_terms": "They are harmonic, from the vibrations of 11 atoms at and around the reacting bonds, with all the others held. DFT's are from central differences of 0.03 Å, which soften the turning of an X–H, so that a free H₂'s or HF's reads up to about 200i cm⁻¹. "}, "known_errors": ["For five abstractions of H from silanes and germane by H or Br atoms in the gas, whose measured activation energies are 0.03 to 0.22 eV, r²SCAN+rVV10 and HSE06-D3(BJ) gave no barrier, and CCSD(T) on r²SCAN+rVV10's paths was 67% too low, so all missed our mark. The highest step of one atom's removal didn't predict the measured activation energies of eight whole etches of Si and SiO₂, and missed our mark. Three of those, all by halogens or their atoms, had a stage for which no path to a stable product was found, and the other five were off by 0.8 eV on average (about 80%). These checks, and any counts of repeated searches, are from calculations in our DFT code, another code. The quickest 26 of 28 steps that were searched afresh in both codes had the same sort of outcome, though in one a search found only a part of the path. Their r²SCAN+rVV10 barriers and other energies differed by a mean 0.018 eV (under 2%), and by at most 0.05 eV but for two reaction energies (0.13 and 0.28 eV), whose searches probably found different products. The other 2 weren't compared.", "In a random 44 steps with a whole barrier, a harder search from another seed moved that by a mean 0.04 eV (3%), and lowered no highest saddle by over 0.05 eV, but in two it found only a barrier 0.3 or 0.5 eV (5 or 48%) higher. Of eight with a partial or stray path, it lowered one by 1.05 eV (75% of those barriers' mean). Of 11 with no barrier, it gave a saddle in one. ", "Energies are electronic ones, extrapolated to no smearing, with no zero-point, thermal or entropy terms and no spin–orbit coupling. They hold for this slab and coverage, and the slab's size wasn't varied for this case.", "One dopant atom in so small a slab is very heavy doping (about 2% of its Si atoms), with no depletion layer. Where its carrier leaves the band for the reacting site, the k-mesh is coarse: in our DFT code a finer one lowered two such barriers on B-doped Si by 0.09 eV (6%). "], "doubts": ["Semilocal DFT spreads an unpaired electron too widely, which usually lowers a radical's barriers, and can remove them.", "This is the flat monohydride, whereas a wafer that was last cleaned in HF is rougher and richer in H.", "Some of these results are doubtful; see the notes after them."], "reacting_bonds": {"mechanism_searched": "The radical binds to the reacting Si atom, and the bond parts. An attack on the bond's other atom is another step.", "site_and_mechanism": "directly", "bonds_to_form": ["Si49–H81"], "bonds_to_break": ["Si49–Si41"]}, "outcome": "No barrier was found along this path. DFT followed it downhill to the reacted state. It starts 0.06 eV below the reactants apart, with the gas's nearest atom 2.5 Å from one of the surface's.", "values": [{"quantity": "barrier from the path's start to its end", "definition": "No saddle was found, in r²SCAN+rVV10. The other methods didn't test that.", "eV": {"r²SCAN+rVV10": 0.0}}, {"quantity": "reaction energy", "definition": "The energy of the path's end less that of the reactants apart. It's negative where the step releases energy. The product is the minimum in which this path ends, and may not be the lowest.", "eV": {"r²SCAN+rVV10": -1.77, "HSE06-D3(BJ)": -1.78, "rev-vdW-DF2": -1.94, "RPBE": -1.77}, "agreement": "The slab's 3 methods with dispersion agree on the sign, and span 0.17 eV, or 10% of r²SCAN+rVV10's value. RPBE, without dispersion, has the same sign as r²SCAN+rVV10.", "zero_point_term_to_add_eV": {"r²SCAN+rVV10": 0.19}}], "notes": ["A separate search over sites and conformers found no product of this equation alone that lies more than 0.05 eV below this path's.", "HSE06-D3(BJ)'s values, and any that build on them, are less sure for the surface before the step, where r²SCAN+rVV10's gap is under 0.3 eV, since exact exchange on so few k-points can open a false gap."], "states": {"about": "All of these are r²SCAN+rVV10's, unless a key names another method. An atom's number is its place in the cell, and a bonded neighbour is any atom within about 1.3 times the sum of the covalent radii, which at a saddle can be a mere contact. Energies count from the surface before the step, with any arriving gas far away. Stiff vibrations are the harmonic ones above 1300 cm⁻¹, of the atoms around the reacting bonds alone. An atom's moment is that within its Voronoi cell. A slab's gap and edges are those of the whole thin slab at its k-points, surface states and underside included, so they aren't the material's own. Those points omit Γ, so they can overstate even the slab's gap, and serve only to compare states. The dipole is the whole cell's, and is positive where its positive end is on top. Bader's charges are left out where their basins were doubtful, and on a slab with covalent bonds between like atoms, where their signs can mislead. Hirshfeld's are on another scale, and are usually several times smaller. ", "in_order": [{"state": "the surface before the step", "is": "a minimum", "lengths_Å": {"Si49–Si41": 2.35}, "stiff_vibrations_per_cm": [2155, 2158, 2163], "bonded_neighbours_Å": {"Si41": "P37 2.30, Si50 2.35, Si49 2.35, Si34 2.38", "Si49": "H73 1.49, Si48 2.34, Si41 2.35, Si52 2.39"}, "hirshfeld_charges_e": {"Si41": 0.04, "Si49": 0.07}, "moments_muB": {"cell": 1.0}, "gap_eV": {"r²SCAN+rVV10": 0.0, "HSE06-D3(BJ)": 0.0}, "dipole_e_Å": 0.07}, {"state": "the arriving gas", "is": "an atom of H", "bonded_neighbours_Å": {"H81": "none"}, "hirshfeld_charges_e": {"H81": 0.0}, "moments_muB": {"molecule": 1.0, "H81": 1.0}}, {"state": "the path's start", "is": "no minimum, but the point from which DFT's free relaxation began, as the potential's search placed it", "energy_eV": -0.06, "lengths_Å": {"Si49–H81": 3.38, "Si49–Si41": 2.35}}, {"state": "the path's end", "is": "a minimum", "energy_eV": -1.77, "lengths_Å": {"Si49–H81": 1.52, "Si49–Si41": 3.02}, "stiff_vibrations_per_cm": [1983, 2147, 2150, 2181], "bonded_neighbours_Å": {"Si41": "P37 2.31, Si50 2.37, Si34 2.38", "Si49": "H73 1.49, H81 1.52, Si48 2.37, Si52 2.37", "H81": "Si49 1.52"}, "hirshfeld_charges_e": {"Si41": -0.03, "Si49": 0.1, "H81": -0.1}, "gap_eV": {"r²SCAN+rVV10": 0.96, "HSE06-D3(BJ)": 1.36}, "dipole_e_Å": -0.13}]}, "structures": {"about": "Positions in Å of the reacting groups and the atoms that hold them, with the vacuum along +z. The minima and saddles are r²SCAN+rVV10's. The slab is periodic in its plane, so two bonded atoms may be printed a cell apart.", "the path's start": "Si34 2.71 8.16 12.43; P37 5.44 5.44 12.13; Si41 4.18 6.70 13.59; Si48 1.43 4.00 13.69; Si49 3.24 4.93 14.83; Si50 5.94 7.63 14.83; Si52 4.93 3.24 14.84; H73 2.93 5.42 16.21; H81 2.48 3.68 17.88", "the path's end": "Si34 2.77 8.13 12.45; P37 5.39 5.47 12.19; Si41 4.02 6.54 13.71; Si48 1.44 3.98 13.83; Si49 3.04 4.35 15.54; Si50 5.83 7.59 14.82; Si52 5.00 3.14 14.95; H73 3.12 5.58 16.37; H81 2.53 3.32 16.53"}, "notes_on_the_results": {"doubts": ["In the surface before the step the slab has no gap over its k-points, as where a carrier spreads through it, so its total moment is only the one that was imposed. "]}, "run_times": ["r²SCAN+rVV10 relaxation in VASP, with the learned potential PET-MAD choosing the steps (80 atoms): 1,114 s on 16 vCPUs (AMD EPYC).", "r²SCAN+rVV10 single point in VASP, after a rough start in RPBE, 6 runs (80 to 81 atoms): 386 to 2,019 s each on 32 vCPUs (AMD EPYC, Intel Xeon).", "search for the step's paths with the learned potential PET-MAD and D3(BJ) (81 atoms): 6,591 s on 16 vCPUs (AMD EPYC).", "starts for a second search with the learned potential PET-MAD and D3(BJ) (81 atoms): 123 s on 8 vCPUs (AMD EPYC).", "searches for saddles and their ends with a learned potential, and not DFT (81 atoms): 60 s on one shared H100.", "r²SCAN+rVV10 relaxation in VASP, with the learned potential PET-MAD choosing the steps, 3 runs (80 to 81 atoms): 527 to 644 s each on 32 vCPUs (AMD EPYC, Intel Xeon).", "r²SCAN+rVV10 relaxation of a molecule in VASP, with the learned potential PET-MAD choosing the steps (1 atoms): 103 s on 8 vCPUs (AMD EPYC).", "r²SCAN+rVV10 single point of a molecule in VASP, after a rough start in RPBE (1 atoms): 146 s on 8 vCPUs (AMD EPYC).", "r²SCAN+rVV10 search for saddles and their ends in VASP, with the learned potential PET-MAD choosing the steps (81 atoms): 5,555 s on 32 vCPUs (AMD EPYC).", "search for the lowest product with the learned potential PET-MAD and D3(BJ) (81 atoms): 216 s on 16 vCPUs (AMD EPYC).", "first guesses at the step's saddles with the learned potential PET-MAD and D3(BJ) (81 atoms): 145 s on 16 vCPUs (AMD EPYC).", "relaxations with a learned potential, and not DFT (81 atoms): 21 s on one shared H100.", "checks of the proposed structures with the learned potential PET-MAD and D3(BJ) (81 atoms): 14 s on 8 vCPUs (Intel Xeon).", "rev-vdW-DF2 single point of a molecule in VASP, after a rough start in RPBE (1 atoms): 72 s on 8 vCPUs (AMD EPYC).", "RPBE single point of a molecule in VASP, after a rough start in RPBE (1 atoms): 32 s on 8 vCPUs (Intel Xeon).", "HSE06-D3(BJ) single point of a molecule in VASP, after a rough start in RPBE (1 atoms): 55 s on 8 vCPUs (AMD EPYC).", "rev-vdW-DF2 single point in VASP, after a rough start in RPBE, 2 runs (80 to 81 atoms): 136 to 332 s each on 16 vCPUs (AMD EPYC, Intel Xeon).", "RPBE single point in VASP, after a rough start in RPBE, 2 runs (80 to 81 atoms): 169 to 244 s each on 16 vCPUs (AMD EPYC).", "HSE06-D3(BJ) single point in VASP, after a rough start in RPBE, 2 runs (80 to 81 atoms): 809 to 1,783 s each on 32 vCPUs (AMD EPYC, Intel Xeon).", "r²SCAN+rVV10 force constants by finite differences in VASP, 2 runs (80 to 81 atoms): 3,895 to 6,569 s each on 32 vCPUs (AMD EPYC).", "r²SCAN+rVV10 force constants by finite differences in VASP (1 atoms): 307 s on 8 vCPUs (AMD EPYC)."]}